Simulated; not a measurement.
{"formula": "TiP2S6", "space_group": "Fdd2", "property": "spin–orbit splittings at the band edges", "method": {"name": "r²SCAN with spin–orbit coupling", "program": "dft", "known_error": "In our tests on 11 semiconductors with no atom heavier than tellurium, r²SCAN's split-off energies were typically 5% under the measured ones (in Carrier and Wei, arXiv:cond-mat/0403409), while its gaps are usually too narrow, and its spin splittings have had only one test against measurement (Sakano et al., arXiv:1205.3005)."}, "notes": ["The bands, and so the gap, were made self-consistent with spin–orbit coupling, with no atom moved.", "Coordinates of k are in the reciprocal axes of the conventional cell.", "The remaining notes are on the crystal's structure and ground state.", "The gap in r²SCAN is typically 20 to 30% too narrow, by our tests."], "caution": "The crystal's structure or ground state is in some doubt; see the notes after the results.", "structure": {"cell": {"a": 7.948, "b": 11.274, "c": 21.169}, "sites": [["Ti", "8a", 0, 0, 0], ["P", "16b", 0.1087, 0.0625, 0.1635], ["S", "16b", 0.0188, 0.2292, 0.1739], ["S", "16b", 0.0308, 0.2723, 0.3294], ["S", "16b", 0.0159, 0.2159, 0.9865]], "relaxed_in": "r²SCAN", "starting_structure": "a measured one from the Crystallography Open Database"}, "values": {"r²SCAN_gap_without_the_coupling_eV": 1.64, "r²SCAN_gap_with_the_coupling_eV": 1.64, "valence_top_at": "near k = (0.46, 0.33, 0)", "conduction_bottom_at": "near k = (0.58, 0, 0)", "valence_spin_splitting_meV": 5, "conduction_spin_splitting_meV": 10}, "ground_state": {"method": "r²SCAN", "program": "dft", "energy_above_hull_meV_per_atom": 0, "magnetic_order": "none"}, "notes_on_the_results": {"notes": ["Without the coupling, neither edge is a threefold level that lies clear of the other bands, so no split-off energy is given.", "Spins at the valence edge: the band's two branches lie 4.5 meV apart. The edge lies 0.178 Å⁻¹ from the zone-boundary point k = (0.5, 0.5, 0.5), where time reversal makes them meet, and 33 meV higher than the band there. That is more than the splitting, so the edge has been moved by something else, and no Rashba coefficient describes it.", "Spins at the conduction edge: the band's two branches lie 9.8 meV apart. The edge is a valley away from the k-points at which time reversal makes them meet, so it has no Rashba coefficient.", "The remaining notes are on the crystal's structure and ground state.", "Its volume ends 9% larger and its cell's a ends 7% longer than in the measured structure from which it began, which is beyond the usual error."]}, "run_times": {"this_property": ["r²SCAN+SOC single point with band energies (18 atoms, 24 k-points, with a search for the band edges): 10 min on 16 vCPUs (AMD EPYC)."]}}